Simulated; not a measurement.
{"formula": "KLiIn2Br8", "space_group": "I-4m2", "property": "Bader charges", "method": {"name": "r²SCAN+rVV10, with Bader's analysis of the density", "program": "our DFT code", "known_error": "In our tests on over 100 crystals, our DFT code's and VASP's mean charges of an element differed by 0.01 e in the median, and by about 0.3 e at most, in perchlorates, where our DFT code's match a calculation with all the electrons."}, "notes": ["A Bader charge is not an oxidation state: in a salt it's usually smaller, and in an alloy it also counts how the atoms share the space.", "Our own script averages the atoms' charges, and gives any maximum of the density on a bond between two like atoms of a non-metal or metalloid to those atoms.", "The remaining notes are on the crystal's structure and ground state.", "The gap of a halide in r²SCAN+rVV10 is typically 25 to 35% too narrow, by our tests."], "caution": "The crystal's structure or ground state is in some doubt; see the notes after the results.", "values": {"mean_charges_e": {"K": 0.85, "Li": 0.95, "In": 1.47, "Br": -0.59}, "mean_basin_volumes_Å3": {"K": 20.5, "Li": 5.2, "In": 19.3, "Br": 43.5}}, "structure": {"cell": {"a": 10.038, "c": 8.626}, "sites": [["K", "2a", 0, 0, 0], ["Li", "2c", 0, 0.5, 0.25], ["In", "2b", 0, 0, 0.5], ["In", "2d", 0, 0.5, 0.75], ["Br", "8i", 0.1991, 0, 0.6779], ["Br", "8i", 0.3136, 0, 0.0564]], "relaxed_in": "r²SCAN+rVV10", "starting_structure": "a calculated one from the Alexandria database"}, "ground_state": {"method": "r²SCAN+rVV10", "program": "our DFT code", "energy_above_hull_meV_per_atom": 112, "magnetic_order": "none"}, "notes_on_the_results": {"notes": ["The basins leave out 5% of the cell, where the density is under 0.001 electrons per bohr³.", "The remaining notes are on the crystal's structure and ground state.", "The crystal's relaxation moved far from the starting structure.", "The crystal's strongest bonds, judged by their lengths, formed chains before its relaxation, and now form a three-dimensional network."]}, "run_times": {"this_property": ["Our DFT code, r²SCAN+rVV10 single point with Bader charges (12 atoms, 5×5×5 k-mesh): 17 s on 4 vCPUs (AMD EPYC)."]}}